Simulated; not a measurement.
{"formula": "HfCuAgZn", "space_group": "F-43m", "property": "optical response and colour of a metal", "method": {"name": "r²SCAN", "program": "dft", "known_error": "In our tests on 21 metals, its reflectance near 633 nm missed the measured one by 4 percentage points in the median, but by 19 to 28 in copper, TiN and AuAl₂, and in an earlier test by 38 in VN."}, "notes": ["The spectrum is that of independent particles, without local fields or spin–orbit coupling. The free electrons' damping isn't calculated, but taken as 0.1 eV. The transitions between bands are smeared by 0.1 eV, and their lifetimes, which would smooth peaks and dips, are left out.", "A reflectance is a flat surface's at normal incidence, and the colour is that of its mirror reflection in daylight. They and ε are means over polarisations. The film is free-standing and has that mean ε, and the sunlight is AM1.5G. The sphere is far smaller than the wavelength, and a value for a range is a mean over photon energy. The dip is the lowest clear local minimum from 390 to 750 nm, and its place is only rough.", "r²SCAN puts the filled d bands of Cu and Ag too high, so any transitions from them begin too low, in a true metal by some tenths of an eV.", "The lowest plasmon is taken as the first energy at which ε₁ rises through zero with an ε₂ under 2, or under 5 if that zero is sharp. The strongest peak of energy loss can lie far higher. Over 8 eV ε₁ often grazes zero, so the plasmon can be many eV wide, and another zero could have counted. Its energy hasn't been tested against measurement."], "values": {"unscreened_plasma_energy_of_free_electrons_eV": 4.89, "lowest_plasmon_eV": 12.66, "interband_onset_eV": null, "reflectance_percent": {"450 nm": 36, "550 nm": 39, "633 nm": 59, "650 nm": 60}, "permittivity_at_633_nm": {"ε1": -6.3, "ε2": 12}, "dip_in_reflectance": {"wavelength_nm": 450, "reflectance_percent": 36}, "interband_ε2": {"0.5 eV": 15, "0.75 eV": 28, "1 eV": 32, "1.25 eV": 26, "1.5 eV": 22, "2 eV": 11, "3 eV": 12, "5 eV": 13}, "plasmonic_quality_−ε1/ε2_at_633_nm": 0.51, "colour_CIELAB": {"L*": 71, "a*": 11, "b*": 7, "C*": 13}, "sunlight_absorbed_by_an_opaque_piece_percent": 45, "daylight_through_a_10_nm_film_percent": 42, "absorption_of_a_small_sphere_in_water_um2_per_um3": {"400 to 700 nm": 19, "700 to 1350 nm": 5.8}, "mean_interband_ε2_from_800_to_2500_nm": 26}, "structure": {"cell": {"a": 6.333}, "sites": [["Hf", "4a", 0, 0, 0], ["Cu", "4c", 0.25, 0.25, 0.25], ["Ag", "4d", 0.75, 0.75, 0.75], ["Zn", "4b", 0.5, 0.5, 0.5]], "relaxed_in": "r²SCAN", "starting_structure": "a calculated one from the Alexandria database"}, "ground_state": {"method": "r²SCAN", "program": "dft", "energy_above_hull_meV_per_atom": 123, "magnetic_order": "none"}, "notes_on_the_results": {"notes": ["The mean ε₁ first rises through zero at 2.21 eV, but with an ε₂ of 8.9 that is too damped to count as a plasmon. The lowest zero that is sharp, or has little loss, is the plasmon at 12.66 eV.", "Up to 8 eV, the mean ε₂ of the transitions between bands has local peaks of 32 at 1.0 eV and 14 at 4.1 eV. It is already over 1 at 0.3 eV, the lowest energy that is looked at, so no onset is given. A clear window, in which it stays under 1 just above the plasmon, is looked for only where the plasmon lies under 5 eV.", "Between 0.5 and 5 eV, a small sphere of it in water absorbs with its most prominent peak at 2.12 eV, where its cross-section for each volume is 25 μm² per μm³ and ε is −2.1 + 9.0i. By 5 eV that cross-section has risen further, to 39. The sphere's plasmon needs ε₁ near −3.5 and a small ε₂."]}, "run_times": {"this_property": ["r²SCAN single point with independent-particle optics (4 atoms, 1,024 k-points, 64 bands, k·p interpolation between the k-points): 36 s on 4 vCPUs (Intel Xeon)."]}}